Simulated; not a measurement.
{"formula": "MnFe6Al5", "space_group": "Cmmm", "property": "electric field gradients and quadrupole couplings", "method": {"name": "r²SCAN", "program": "dft", "known_error": "In our tests on 74 crystals, none a known magnet or with a U, 83 quadrupole couplings lay typically 10% from the measured ones, but small ones can be far off, and in four salts with nearly degenerate d orbitals Fe's Mössbauer splittings were mostly 1.6 to 3 times too large."}, "notes": ["The gradients are for atoms at rest. Vzz is the tensor's principal value of largest size. A coupling is the size of eQVzz/h, for the isotope's tabulated quadrupole moment Q (Stone, IAEA, INDC(NDS)-0833, 2021). A site's number counts its element's sites in the structure's order.", "The gradients are those of the magnetic state, whose order, uneven filling of the orbitals or slight distortion can give a site a gradient or an asymmetry that the structure's symmetry forbids. Where it makes a site's atoms differ, the largest is given. An NQR line leaves out the hyperfine field of that order, which would split it.", "The remaining notes are on the crystal's structure and ground state.", "r²SCAN puts the magnetic metals Cr, Fe and Co too low in energy beside many of their compounds, so one that has been made can seem unstable, most of all where that element is among its competing phases.", "r²SCAN can give a metal moments that are too large, or that the real one lacks, and can choose the wrong order."], "caution": "Some of these results are doubtful; see the notes after them.", "values": {"sites": {"Mn": {"Vzz_1e21_V_per_m2": -2.81, "asymmetry": 0.9, "isotope": "55Mn", "quadrupole_coupling_size_MHz": 22.4, "highest_NQR_line_MHz": 6.04}, "Fe1": {"Vzz_1e21_V_per_m2": 1.46, "asymmetry": 0.86}, "Fe2": {"Vzz_1e21_V_per_m2": -2.88, "asymmetry": 0.25}, "Al1": {"Vzz_1e21_V_per_m2": 1.03, "asymmetry": 0.64, "Vzz_axis": "along b", "isotope": "27Al", "quadrupole_coupling_size_MHz": 3.63, "highest_NQR_line_MHz": 1.02}, "Al2": {"Vzz_1e21_V_per_m2": -0.7, "asymmetry": 0.61, "Vzz_axis": "along a", "isotope": "27Al", "quadrupole_coupling_size_MHz": 2.48, "highest_NQR_line_MHz": 0.7}, "Al3": {"Vzz_1e21_V_per_m2": -0.29, "asymmetry": 0.29, "Vzz_axis": "along b", "isotope": "27Al", "quadrupole_coupling_size_MHz": 1.04, "highest_NQR_line_MHz": 0.308}}}, "structure": {"cell": {"a": 4.28, "b": 12.821, "c": 5.503}, "sites": [["Mn", "2a", 0, 0, 0], ["Fe", "4l", 0, 0.5, 0.2628], ["Fe", "8n", 0, 0.1664, 0.2431], ["Al", "2d", 0, 0, 0.5], ["Al", "4i", 0, 0.3382, 0], ["Al", "4j", 0, 0.3296, 0.5]], "relaxed_in": "r²SCAN", "starting_structure": "a calculated one from the Alexandria database"}, "ground_state": {"method": "r²SCAN", "program": "dft", "energy_above_hull_meV_per_atom": 108, "magnetic_order": "antiferromagnetic"}, "notes_on_the_results": {"notes": ["By Löwdin's projections, Al1's p orbital along the axis of Vzz holds 0.81 electrons, and the two across it 0.92 each on average; Al2's p orbital along the axis of Vzz holds 0.93 electrons, and the two across it 0.86 each on average; Al3's p orbital along the axis of Vzz holds 0.86 electrons, and the two across it 0.84 each on average. These counts move charge from anions to cations, so they compare only between sites with like neighbours, and to about 0.03 electron. In our tests an imbalance of under 0.2 electron followed the gradient poorly.", "At Mn, Fe1 and Fe2, a coarser mesh of k-points may change the gradient by up to a quarter, or by 0.04 × 10²¹ V/m² where it is small.", "Where the asymmetry is near 1, Vzz's sign and axis say little.", "The remaining notes are on the crystal's structure and ground state.", "Against the structure on which the magnetic orders were first compared, the lowest one's relaxation strains the crystal by up to 1.6% and shifts atoms by up to 0.14 Å."]}, "run_times": {"this_property": ["r²SCAN single point with electric field gradients, 2 runs (24 atoms, spin-polarised): 52 s (294 k-points) and 88 s (648 k-points) on 16 vCPUs.", "r²SCAN single point (24 atoms, 288 k-points, spin-polarised): 61 s on 16 vCPUs (AMD EPYC).", "Together these used 54 vCPU-minutes."]}}